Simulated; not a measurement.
{"material": "amorphous Zr₇₅Ba₂₅ oxide", "nominal_atomic_percent": {"Ba": 9.09, "O": 63.64, "Zr": 27.27}, "how_its_cells_were_made": "The learned potential PET-MAD-S 1.6 cooled 6 melts of about 99 atoms (starting temperature 3700 to 4500 K) at 82 to 98 K/ps, with its pressure corrected to DFT's, to 45% of their starting temperature, and then to 300 K in a few ps. VASP, in r²SCAN+rVV10 without spin, then relaxed each glass's atoms and volume at 0 K. Springs kept the hot anions from pairing. So fast a quench leaves more disorder than a real glass has, and the composition may really crystallise or unmix.", "cell": "Number 6 of 6. One cell's values scatter about the glass's.", "atoms_in_the_cell": {"Ba": 9, "O": 63, "Zr": 27}, "structure": {"method": "A learned potential's quench, last relaxed in r²SCAN+rVV10 by our DFT code.", "cubic_cell_side_angstrom": 11.178, "positions_angstrom": {"Ba": [[5.28, 7.24, 2.09], [3.0, 0.61, 1.13], [5.23, 10.44, 9.33], [8.09, 2.63, 3.6], [6.56, 6.32, 9.44], [6.3, 2.82, 0.01], [8.18, 9.06, 4.1], [8.55, 3.42, 7.48], [11.15, 5.93, 9.1]], "O": [[9.01, 9.66, 1.66], [7.66, 6.74, 0.94], [9.09, 4.09, 1.09], [2.06, 7.33, 8.36], [2.79, 6.32, 0.8], [8.39, 0.99, 1.59], [4.4, 5.54, 4.02], [3.23, 9.73, 7.36], [7.14, 5.27, 3.3], [0.52, 2.32, 4.77], [2.9, 9.52, 10.53], [10.8, 0.85, 0.01], [0.8, 10.04, 1.56], [10.01, 4.45, 3.86], [6.13, 3.73, 8.73], [5.07, 10.55, 5.85], [9.63, 10.03, 6.03], [8.29, 5.7, 6.1], [1.31, 1.6, 7.13], [3.03, 3.71, 7.52], [1.79, 0.5, 9.85], [9.4, 2.76, 9.86], [1.02, 8.07, 4.93], [2.35, 7.95, 2.82], [9.15, 1.61, 5.74], [5.35, 1.98, 2.86], [7.16, 0.33, 4.58], [0.96, 7.84, 10.8], [9.0, 7.47, 9.33], [7.41, 9.48, 7.47], [5.98, 10.0, 2.7], [4.56, 4.37, 1.45], [3.97, 1.3, 7.94], [9.45, 6.99, 3.84], [4.7, 7.6, 8.27], [1.41, 10.49, 5.7], [9.48, 0.35, 7.91], [1.78, 5.69, 6.28], [9.82, 9.81, 10.09], [3.26, 5.4, 9.63], [2.34, 4.11, 4.42], [10.89, 2.19, 2.13], [3.18, 10.71, 3.71], [7.41, 0.54, 10.24], [5.31, 0.37, 0.45], [7.1, 9.15, 11.0], [6.14, 7.64, 5.21], [10.19, 6.98, 1.19], [5.13, 5.3, 6.83], [6.63, 1.47, 7.38], [10.86, 10.95, 3.82], [4.01, 1.83, 5.21], [3.41, 7.58, 5.9], [2.48, 3.04, 2.1], [1.07, 3.44, 10.07], [0.41, 9.57, 8.32], [0.7, 4.7, 1.06], [3.63, 2.66, 10.55], [4.96, 7.53, 10.89], [0.87, 5.85, 3.35], [10.84, 4.4, 6.72], [6.36, 3.52, 5.5], [10.53, 7.5, 6.98]], "Zr": [[5.01, 8.6, 6.55], [3.15, 0.34, 6.33], [9.25, 0.7, 9.82], [7.0, 10.73, 1.03], [8.85, 8.23, 0.11], [2.8, 4.3, 0.3], [5.2, 3.01, 7.16], [10.64, 3.07, 0.26], [4.11, 3.56, 3.25], [7.73, 0.16, 6.51], [3.17, 7.53, 10.25], [10.84, 0.59, 5.84], [0.63, 3.7, 3.17], [2.37, 2.16, 9.05], [0.9, 9.91, 10.34], [9.51, 9.06, 7.98], [1.47, 9.68, 3.67], [10.27, 0.12, 1.9], [6.41, 5.56, 5.17], [10.14, 6.05, 5.42], [8.87, 5.73, 2.26], [1.01, 6.91, 1.54], [1.38, 3.53, 6.19], [5.24, 0.26, 3.95], [1.51, 8.59, 6.86], [2.5, 6.38, 4.44], [3.38, 5.86, 7.62]]}}, "density": {"method": "The volume that VASP's r²SCAN+rVV10 gave after the learned potential's quench.", "known_error": "It was 4% from the measured density (root mean square) in 45 oxide glasses and dense films.", "g_per_cm3": 5.6}, "thermal_conductivity": {"method": "Calculated by the harmonic theory of Allen and Feldman, in r²SCAN+rVV10 without spin, by our plane-wave PAW DFT code. That relaxed the cell's atoms again at its volume, to 0.003 eV/Å, and found its force constants by perturbation theory, at 500 eV and Γ. They were interpolated to 4×4×4 wavevectors, with the long-ranged forces of the Born charges. A mode's diffusivity sums its couplings to the others by the heat flux, and we gave that sum's delta function a Gaussian's standard deviation of 1 meV, which is four spacings of the lower half of the modes. The modes have Bose–Einstein statistics, and the structure is frozen at every temperature. Anharmonicity, the long free paths of sound waves, any electrons' heat and a film's interfaces are left out.", "known_error": "It usually reads low, and it failed its check on films. For about 55 bulk oxide glasses at room temperature, it gave a median 0.8 of the measured value, and 0.65 to 1.1 for eight in ten. About a quarter of those were measured as diffusivities, which we multiplied by our own heat capacities. For 19 oxide and nitride films the median was 0.8 too, but that range was 0.5 to 1.6, and it predicted the changes between one laboratory's films no better than assuming none. In–Zn and In–Ga–Zn oxides read 0.45 to 0.75, and no oxide of Hf or Zr could be checked. Other temperatures are nearly unchecked, and the cold values can be much lower still, as Si₃N₄'s was at 100 K.", "at_300_k_w_per_m_k": 0.84, "along_x_y_and_z_at_300_k_w_per_m_k": [0.744, 0.881, 0.894], "by_temperature_w_per_m_k": {"100 K": 0.435, "150 K": 0.598, "200 K": 0.71, "250 K": 0.787, "300 K": 0.84, "400 K": 0.903, "500 K": 0.937, "600 K": 0.957}}, "dielectric_response": {"method": "Perturbation theory in r²SCAN+rVV10 by our DFT code, on a shifted 2×2×2 mesh, with the ions' part from the harmonic modes at Γ. One soft mode can dominate that part in a cell.", "known_error": "These weren't themselves checked against measurements. In 356 oxide cells both constants were a median 2% above those of a method in VASP, whose static constant erred by about 25% against measured oxides. That one was 1.6 to 1.8 times too high for five of nine films with much La or Zr, and only 0.4 to 0.6 of the four highest measured constants, those of Nb₂O₅, SrTa₂O₆, LaLuO₃ and a bismuth borate.", "electronic_dielectric_constant": 4.36, "static_dielectric_constant": 23.9, "mean_born_charges_e": {"Ba": 2.84, "O": -2.54, "Zr": 4.99}}, "run_times": ["r²SCAN+rVV10 relaxation, perturbation theory with a field and Allen–Feldman sums in our DFT code (99 atoms): 571 s on 16 vCPUs (AMD EPYC)."]}